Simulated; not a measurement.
{"formula": "CdGaPS", "space_group": "R3m", "property": "point defect", "of": {"defect": "Ga on Cd's site"}, "method": {"name": "HSE06 supercell at one k-point, with the atoms held where r²SCAN left them after a search in PBEsol, and corrected for its size", "program": "VASP 6.6.1, with our DFT code for the band gap and the permittivities, and pydefect 0.10.1 for the correction"}, "notes": ["Charges from +1 to −1 were calculated, in a supercell of 48 atoms whose images lie 10.6 Å apart. There, at one mean-value k-point, away from Γ, VASP relaxed twelve defect structures with PBEsol, and then, with r²SCAN, the best at each charge that the defect held. A relaxation stops, often at its first step in the second functional, once it is predicted to gain under 4 meV more in the first or 8 meV in the second, and that gain is counted. One that runs out of steps may have up to 50 meV left. The size correction (after Kumagai and Oba) uses a static permittivity of 10.5 to 10.6 by axis.", "Only the nearest neighbours are listed, so longer bonds may be left out.", "A shallow level's depth isn't the hybrid's own, since the model takes its mass and permittivity from the study in r²SCAN.", "The remaining notes are on the crystal's structure and ground state.", "The gap in r²SCAN is typically 20 to 30% too narrow, by our tests."], "structure": {"cell": {"a": 3.949, "c": 19.997}, "sites": [["Cd", "3a", 0, 0, 0], ["Ga", "3a", 0, 0, 0.4949], ["P", "3a", 0, 0, 0.1261], ["S", "3a", 0, 0, 0.6112]], "relaxed_in": "r²SCAN", "starting_structure": "a calculated one, made by putting other elements into a structure from the Materials Project or the Crystallography Open Database and relaxing it with the learned potential PET-OMat"}, "values": {"host_band_gap_eV": 2.13, "stable_charges": [1, 0], "transition_levels": [{"charges": "+1/0", "above_valence_band_eV": 2.11, "below_conduction_band_eV": 0.02, "kind": "shallow donor"}]}, "ground_state": {"method": "r²SCAN", "program": "our DFT code", "energy_above_hull_meV_per_atom": 39, "magnetic_order": "none"}, "notes_on_the_results": {"notes": ["VASP then ran HSE06 on three of the defect's structures and on the perfect cell, with the atoms held. Those are the states that were stable in r²SCAN or might become so, and the hybrid hasn't tested any other charge. The valence-band top is the perfect cell's highest level, moved by r²SCAN's step from its k-point to the true top, and the gap of 2.1 eV is HSE06's by our DFT code.", "As the Fermi level rises through the gap, the defect's charge goes from +1 to 0. (+1/0) is shallow: no deeper state of its electron was found, and a hydrogen-like model with a calculated band mass of 0.14 free-electron masses binds it by roughly 0.017 eV. No negative state was found to be stable in the gap (though the crossing (+1/−1) lies only 0.29 eV inside the conduction band).", "Counting from the valence-band top, the study from r²SCAN's energies, in the same gap, has (+1/0) shallow, about 0.017 eV from the conduction-band bottom by a hydrogen-like model.", "At a charge of +1, it has 3 S at 2.32 Å and 1 P at 2.41 Å, where Cd had 1 P at 2.52 Å and 3 S at 2.54 Å."], "on_the_method": {"known_error": "This sort of defect wasn't checked systematically, but donors' levels deeper than 0.1 eV were 0.3 eV from measured ones on average, and anion vacancies' 0.5 eV."}}, "run_times": {"this_property": ["Our DFT code, r²SCAN single point (4 atoms, 108 k-points): 5 s on 4 vCPUs (AMD EPYC).", "Our DFT code, HSE06 single point (4 atoms, 108 k-points): 11 s on 16 vCPUs (AMD EPYC).", "Our DFT code, r²SCAN single point with band energies (4 atoms, 256 k-points, bands at 4 k-points): 8 s on 4 vCPUs (AMD EPYC).", "Our DFT code, r²SCAN DFPT Γ-point phonons, permittivity and Born charges with their ground state (4 atoms, 196 k-points, 784-point k-mesh for the density and further k-points of its own for the field's response): 95 s on 4 vCPUs (AMD EPYC).", "pydefect, finite-size charge corrections, 17 runs: 2 to 3 s each on 4 vCPUs, summing to 45 s.", "Its runs, timed or not, include those on the perfect crystal, and the semilocal search for the defect's structures."]}}